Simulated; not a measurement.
{"formula": "Ag3HfF7", "space_group": "Cm", "property": "point defect", "of": {"defect": "interstitial Hf"}, "method": {"name": "r²SCAN supercell at one k-point, searched from several starting structures in PBEsol, corrected for its size, and set against HSE06's band edges", "program": "VASP 6.6.1, with our DFT code for the band edges and the permittivity, and pydefect 0.10.1 for the correction"}, "notes": ["Charges from +4 to +2 were calculated, in a supercell of 55 atoms whose images lie 9.6 Å apart. There, at one mean-value k-point, away from Γ, VASP relaxed four defect structures with PBEsol, and then, with r²SCAN, the best at each charge that the defect held. A relaxation stops, often at its first step in the second functional, once it is predicted to gain under 4 meV more in the first or 8 meV in the second, and that gain is counted. One that runs out of steps may have up to 50 meV left. The size correction (after Kumagai and Oba) uses a static permittivity of 7 to 35 by axis.", "The band edges are HSE06's, by our DFT code, 3.5 eV apart. Aligned by the mean electrostatic potential, HSE06's valence-band top lies 1.05 eV below r²SCAN's, and its conduction-band bottom 0.47 eV above r²SCAN's, whose gap is 1.97 eV with the supercell's settings. These values leave out spin–orbit coupling, which narrows the ground state's gap by 0.09 eV. Unless it is said below, a deep level stays put while those edges move, so its depth changes by that edge's shift.", "Only its likeliest places were calculated, so a lower one may have been missed.", "The remaining notes are on the crystal's structure and ground state.", "r²SCAN puts Cu's and Ag's filled d levels too high, so such a compound's gap is typically 1 to 2 eV too narrow, and can close."], "caution": "Some of these results are doubtful; see the notes after them.", "structure": {"cell": {"a": 7.723, "b": 7.587, "c": 6.26, "beta": 119.99}, "sites": [["Ag", "2a", 0, 0, 0], ["Ag", "4b", 0.0086, 0.2142, 0.6043], ["Hf", "2a", 0.5547, 0, 0.1056], ["F", "2a", 0.3402, 0, 0.2049], ["F", "2a", 0.6288, 0, 0.8291], ["F", "2a", 0.8664, 0, 0.2779], ["F", "4b", 0.1432, 0.2883, 0.3343], ["F", "4b", 0.364, 0.1878, 0.8619]], "relaxed_in": "r²SCAN", "starting_structure": "a calculated one from the Alexandria database"}, "values": {"stable_charges": null, "transition_levels": null, "formation_energy_with_fermi_level_at_valence_band_top_eV": null, "formation_energy_with_fermi_level_in_mid_gap_eV": null}, "ground_state": {"method": "r²SCAN", "program": "our DFT code", "energy_above_hull_meV_per_atom": 14, "magnetic_order": "none"}, "notes_on_the_results": {"notes": ["The defect's levels aren't settled, since at a charge of +4 and +2 the whole cell rearranged. Started from the same rearrangement, the perfect supercell gains nothing that matters in PBEsol, so the rearrangement is the defect's own, and reaches too far for this cell.", "These further numbers aren't settled. States at a charge of +4 and +2 aren't counted, since the whole cell rearranged. If they are counted, then by r²SCAN's own states, at +4 and +2, (+4/+2) lies 1.26 eV below the conduction-band bottom. The formation energy in mid-gap is then 4.87 eV, under the conditions of growth that favour the defect most."], "on_the_method": {"known_error": "This sort of defect wasn't checked systematically, but donors' levels deeper than 0.1 eV were 0.4 eV from measured ones on average, and anion vacancies' 0.6 eV; formation energies were 0.5 eV off for Schottky and Frenkel pairs, nearly all in halides, and a like calculation of neutral oxygen vacancies was 0.8 eV off."}}, "run_times": {"this_property": ["Our DFT code, r²SCAN single point (11 atoms, 60 k-points): 12 s on 4 vCPUs (AMD EPYC).", "Our DFT code, HSE06 single point with band energies (11 atoms, 60 k-points, bands at 3 k-points): 76 s on 16 vCPUs (AMD EPYC).", "Our DFT code, r²SCAN single point with band energies (11 atoms, 128 k-points, bands at 4 k-points): 19 s on 4 vCPUs (AMD EPYC).", "Our DFT code, r²SCAN DFPT Γ-point phonons, permittivity and Born charges with their ground state (11 atoms, 100 k-points, further k-points of its own for the field's response): 63 s on 16 vCPUs (AMD EPYC).", "pydefect, finite-size charge corrections, 7 runs: 2 to 3 s each on 4 vCPUs, summing to 16 s.", "Its runs, timed or not, include those on the perfect crystal, and any on an element, but not those behind its hull of competing phases."]}}